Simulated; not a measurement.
{"formula": "Ti3Ni4As4", "space_group": "I-42m", "property": "orbital make-up of the electronic states", "method": {"name": "r²SCAN, with Löwdin's projections of the states", "program": "our DFT code", "known_error": "In our tests on 61 crystals, our DFT code and VASP agreed within 0.05 eV on a centre and 1 point on a share nine times in ten, but another choice of orbitals often changes a share by 10 to 60% of itself, and typically moves a centre by 0.1 eV, or by 0.3 for an early metal's d and 0.7 for a metal's p."}, "notes": ["Our DFT code projects the states on free atoms' orbitals, made orthogonal by Löwdin's method, and our own script averages over energy, so counts and shares are approximate.", "A shell's centre is the mean energy of the middle 80% of its filled states, over all its element's atoms, and its marks are the means around their 10% and 90% points. Its count includes its share of the bonds, so a formally empty shell has one too.", "Energies are from the valence-band top, and states are counted down to −12 eV, or −17 for Ti 3d, As 4s and As 4p. A shell may have gaps between its marks, so its centre is a mean and needn't be a level. Weight in a distant band can pull a mark far out, and the centre too.", "The shares of the highest filled and the lowest empty state are means over any states that are degenerate with them. Those within 0.3 eV can differ, since a flatter band nearby can outweigh that state.", "The rest of the states lies in shells that aren't named, such as most elements' outer s, or in no orbital, as between the atoms. Most metals' empty p shells aren't projected on, so their neighbours' counts and shares take in part of that weight."], "values": {"filled_shells": {"Ti 3d": {"electrons_per_atom": 2.9, "centre_eV": -2.16, "lower_mark_eV": -5.5, "upper_mark_eV": -0.3}, "Ni 3d": {"electrons_per_atom": 8.8, "centre_eV": -2.28, "lower_mark_eV": -3.9, "upper_mark_eV": -1.0}, "As 4s": {"electrons_per_atom": 1.6, "centre_eV": -11.47, "lower_mark_eV": -12.2, "upper_mark_eV": -8.3}, "As 4p": {"electrons_per_atom": 4.0, "centre_eV": -3.6, "lower_mark_eV": -5.6, "upper_mark_eV": -0.8}}, "shares_within_0.3_eV_of_the_valence_band_top_percent": {"Ti 3d": 44, "Ni 3d": 31, "As 4p": 20, "the rest": 5}, "shares_within_0.3_eV_of_the_conduction_band_bottom_percent": {"Ti 3d": 52, "Ni 3d": 32, "As 4p": 12, "As 4s": 1, "the rest": 4}, "shares_of_the_highest_filled_state_percent": {"Ti 3d": 61, "Ni 3d": 24, "As 4p": 9, "the rest": 5}, "shares_of_the_lowest_empty_state_percent": {"Ti 3d": 43, "Ni 3d": 39, "As 4p": 13, "As 4s": 1, "the rest": 4}}, "structure": {"cell": {"a": 5.578, "c": 11.033}, "sites": [["Ti", "2a", 0, 0, 0], ["Ti", "4d", 0, 0.5, 0.25], ["Ni", "8i", 0.2447, 0.2447, 0.1273], ["As", "4c", 0, 0.5, 0], ["As", "4e", 0, 0, 0.2568]], "relaxed_in": "r²SCAN", "starting_structure": "a calculated one from the Open Quantum Materials Database"}, "ground_state": {"method": "r²SCAN", "program": "our DFT code", "energy_above_hull_meV_per_atom": 0, "magnetic_order": "none"}, "notes_on_the_results": {"notes": ["The remaining notes are on the crystal's structure and ground state.", "At its size, the gap in r²SCAN is typically 20 to 40% too narrow, by our tests, and can be under half the real one."]}, "run_times": {"this_property": ["Our DFT code, r²SCAN single point with density of states (11 atoms, 6×6×6 k-mesh, 11×11×11 k-mesh for the density of states): 32 s on 16 vCPUs (AMD EPYC)."]}}